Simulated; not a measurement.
{"property": "cleavage", "host": "Cu", "host_structure": "fcc", "plane": "(3 1 1)", "series": ["The cleavage of fcc Cu", "The cleavage of fcc crystals on (3 1 1)"], "definition": "The work of separation is the energy to part the crystal at a cut, per unit area, and so is the sum of the two new faces' energies. The rigid one moves the two sides apart with no atom relaxed, and the traction is its slope with the opening. The cut is the one with the lowest relaxed work that was found in the plane's own cell, and the lowest work also counts any wider cell that was searched. Griffith's toughness is the stress intensity at which a sharp mode-I crack on this plane releases the lowest work, by anisotropic elasticity in plane strain. It is given as a range over the directions of the crack's front. It leaves out lattice trapping and plastic flow, so a ductile metal's real toughness is far higher. The z axis is the plane's normal, so a slab's upper face is (3 1 1).", "method": "r²SCAN in VASP 6.6.1 (a patched build), on 15 atoms that are 16.2 Å thick, in a cell of 2.53 × 4.38 Å at 73°, with about 12.5 Å of vacuum once they're apart. The learned potential PET-MAD ranked 1 cut of the plane's own cell, and searched the lowest for other forms, in 32 relaxations from shakes and bursts of heat. It searched 2 doubled cells and the 2×2 one likewise, for reconstructions and stepped cuts, in 271 more. r²SCAN then relaxed the starts that are listed, and every value and structure here is DFT's. No atom was added or removed, and a reconstruction of a longer period would be missed. Proposed forms in which a layer peels off, or a whole dense plane of a clean face slides onto other sites, were left out, since in a metastable crystal they begin another phase. The slab's middle, with 3 of its atoms, was held as in the crystal. The rest was relaxed on 175 k-points, and the energy is on 392 k-points, with Methfessel–Paxton smearing of 0.3 eV and, where its faces differ, a dipole correction. A relaxation had that only if the slab has a gap and its two vacuum levels differ by over 1 eV. The closed cell has the same points in the plane, and its cut was opened by lengthening its third vector, with fewer points along that as it opens, which can move the curve's tail by up to 3% of the work. All values are from plane waves to 600 eV and the PAW dataset Cu_GW. Stresses were corrected for the basis's Pulay stress. The clean cells were run without spin. PBEsol, RPBE and r²SCAN+rVV10 repeated the key energies, and the traction at r²SCAN's peak, as single points on its structures, strained to their own lattices, but for r²SCAN+rVV10, which is on r²SCAN's. The other functionals had the starting moments of r²SCAN's magnetic states, and tried no others. Bader's charges are from critic2. Neighbours are listed out to 3.08 Å, or to 1.22 times the nearest one's distance if that is more, and gaps are those on the k-mesh. There is no spin–orbit coupling, zero-point motion or temperature.", "known_errors": "The main method missed its check against published measurements, most of them taken from abstracts or at second hand: Griffith's toughness was off by 64% (1.3 MPa√m) at the median of 12 measured planes of metallic crystals, and too low in 9, as plastic flow adds to the real one, and the order was right in 60% of the pairs whose measurements differ by over 30%. The plane of lowest toughness was one that is seen to cleave most readily in 36 of 47 crystals. In a sample of planes, a finer k-mesh or a thicker slab moved the work by under 1%, but by 3% where a face reconstructs deeply. Single points in a second code, our DFT code, on the same structures gave most works within 2%, and all within about 4%. With dispersion a slab still attracts its images: twice the vacuum raised such functionals' works by up to 0.013 J/m², which is 3% of a layered crystal's. A harder search of the wider cells was then added wherever a wider form competes, except in metallic elements, but such a plane may have a still lower one. The traction is that of the cut of the lowest rigid work, and on the learned potential another cut's peak is over 10% lower in 4% of planes.", "rigid_work_of_separation_J_per_m2": {"r2SCAN": 3.81, "PBEsol": 3.98, "RPBE": 2.72, "r2SCAN+rVV10": 4.42}, "relaxed_work_of_separation_J_per_m2": {"r2SCAN": 3.7, "PBEsol": 3.87, "RPBE": 2.64, "r2SCAN+rVV10": 4.3}, "agreement_on_the_lowest_work": "The methods span 1.66 J/m², or 46% of their mean size.", "peak_traction_GPa": {"r2SCAN": 22.8, "PBEsol": 24.4, "RPBE": 17.7, "r2SCAN+rVV10": 24.5}, "agreement_on_the_traction": "The methods span 6.8 GPa, or 30% of their mean size.", "opening_at_the_peak_r2SCAN_ang": 0.6, "Griffith_toughness_r2SCAN_MPa_sqrt_m": [0.78, 0.82], "stiffness_along_the_normal_r2SCAN_GPa": 241, "cut": {"bonds_broken_in_the_cell": "7 Cu–Cu of 2.53 Å", "outermost_atoms": "1 Cu on both faces", "gap_between_its_atomic_planes_ang": 1.08, "bonds_broken_per_nm2": 66.1, "rigid_work_per_broken_bond_r2SCAN_eV": 0.36}, "perfect_crystal_r2SCAN": {"space_group": "Fm-3m (225)", "conventional_cell_to_which_the_indices_refer": {"a_ang": 3.573}, "atoms": [{"element": "Cu", "neighbours_ang": "12 Cu at 2.527", "bader_charge_e": 0.0}]}, "rigid_opening_r2SCAN": {"columns": ["opening_ang", "energy_J_per_m2", "traction_GPa"], "rows": ["0 | 0.0 | 0.01", "0.15 | 0.104 | 12.5", "0.3 | 0.347 | 19.2", "0.45 | 0.662 | 22.1", "0.6 | 1.001 | 22.8", "0.8 | 1.447 | 21.7", "1.05 | 1.954 | 18.8", "1.4 | 2.532 | 14.3", "1.9 | 3.09 | 8.6", "2.6 | 3.506 | 3.98", "3.6 | 3.725 | 1.17", "apart | 3.806 | –"]}, "starts_on_the_coarser_mesh_r2SCAN": [{"start": "the rigid cut", "work_J_per_m2": 3.7, "ended": "as the one given"}, {"start": "a shake of the best", "work_J_per_m2": 3.7}], "relaxed_slab_r2SCAN": {"work_function_eV": 4.41, "outermost_atoms_of_either_face": [{"element": "Cu", "depth_ang": 0.0, "moved_outwards_ang": -0.11, "moved_sideways_ang": 0.0, "neighbours_ang": "2 Cu at 2.441, 3 Cu at 2.468, 2 Cu at 2.527", "bader_charge_e": -0.02}, {"element": "Cu", "depth_ang": 0.93, "moved_outwards_ang": 0.03, "moved_sideways_ang": 0.0, "neighbours_ang": "3 Cu at 2.468, 4 Cu at 2.527, 3 Cu at 2.559", "bader_charge_e": 0.0}, {"element": "Cu", "depth_ang": 2.05, "moved_outwards_ang": -0.01, "moved_sideways_ang": 0.02, "neighbours_ang": "2 Cu at 2.441, 3 Cu at 2.513, 4 Cu at 2.527, 2 Cu at 2.537, 1 Cu at 2.564", "bader_charge_e": 0.02}], "structure": {"cell_ang": [[2.527, 0.0, 0.0], [1.263, 4.19, 0.0], [0.0, 0.0, 27.6]], "atoms_ang": ["Cu 1.263 -1.906 6.364", "Cu 2.527 -3.811 7.295", "Cu 3.790 -5.693 8.413", "Cu 5.053 -7.616 9.484", "Cu 6.317 -9.523 10.559", "Cu 7.580 -11.428 11.640", "Cu 8.844 -13.332 12.714", "Cu 10.107 -15.237 13.792", "Cu 11.370 -17.141 14.869", "Cu 12.634 -19.046 15.943", "Cu 13.897 -20.950 17.024", "Cu 15.160 -22.857 18.100", "Cu 16.424 -24.780 19.170", "Cu 17.687 -26.663 20.289", "Cu 18.950 -28.567 21.220"]}}, "run_times": ["r²SCAN relaxation of the crystal, in VASP (1 atoms): 227 s on 16 vCPUs (AMD EPYC).", "a search of cuts and their faces on the learned potential PET-MAD (15 atoms): 112 s on 16 vCPUs (AMD EPYC).", "r²SCAN relaxation of a slab, in VASP (15 atoms): 1,115 s on 16 vCPUs (AMD EPYC).", "r²SCAN relaxation of a slab, from a shake, in VASP (15 atoms): 1,630 s on 16 vCPUs (AMD EPYC).", "r²SCAN single point of the closed cell, in VASP (15 atoms): 2,149 s on 16 vCPUs (AMD EPYC).", "r²SCAN single point of a slab, in VASP, 2 runs (15 atoms): 875 to 905 s each on 16 vCPUs (AMD EPYC).", "r²SCAN single point of a partly opened cut, in VASP, 10 runs (15 atoms): 1,203 to 2,413 s each on 16 vCPUs (AMD EPYC, Intel Xeon).", "PBEsol relaxation of the crystal, in VASP (1 atoms): 38 s on 16 vCPUs (AMD EPYC).", "PBEsol single point of the closed cell, in VASP (15 atoms): 928 s on 16 vCPUs (AMD EPYC).", "PBEsol single point of a slab, in VASP, 2 runs (15 atoms): 456 to 1,103 s each on 16 vCPUs (AMD EPYC).", "PBEsol single point of a partly opened cut, in VASP (15 atoms): 1,098 s on 16 vCPUs (AMD EPYC).", "RPBE relaxation of the crystal, in VASP (1 atoms): 43 s on 16 vCPUs (AMD EPYC).", "RPBE single point of the closed cell, in VASP (15 atoms): 663 s on 16 vCPUs (AMD EPYC).", "RPBE single point of a slab, in VASP, 2 runs (15 atoms): 733 to 735 s each on 16 vCPUs (AMD EPYC).", "RPBE single point of a partly opened cut, in VASP (15 atoms): 1,542 s on 16 vCPUs (AMD EPYC).", "r²SCAN+rVV10 single point of the closed cell, in VASP (15 atoms): 1,068 s on 16 vCPUs (Intel Xeon).", "r²SCAN+rVV10 single point of a slab, in VASP, 2 runs (15 atoms): 1,024 to 1,074 s each on 16 vCPUs (AMD EPYC, Intel Xeon).", "r²SCAN+rVV10 single point of a partly opened cut, in VASP (15 atoms): 1,614 s on 16 vCPUs (AMD EPYC).", "a search of faces in a wider cell on the learned potential PET-MAD, 3 runs (30 to 60 atoms): 261 to 1,107 s each on 16 vCPUs (AMD EPYC).", "r²SCAN phonons and stiffness of the unstrained crystal, in VASP (32 atoms): 7,975 s on 32 vCPUs (AMD EPYC)."]}